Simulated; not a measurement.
{"formula": "K2Mg(SeO4)2·6H2O", "space_group": "P2_1/c", "property": "orbital make-up of the electronic states", "method": {"name": "r²SCAN, with Löwdin's projections of the states", "program": "our DFT code", "known_error": "In our tests on 61 crystals, our DFT code and VASP agreed within 0.05 eV on a centre and 1 point on a share nine times in ten, but another choice of orbitals often changes a share by 10 to 60% of itself, and typically moves a centre by 0.1 eV, or by 0.3 for an early metal's d and 0.7 for a metal's p."}, "notes": ["Our DFT code projects the states on free atoms' orbitals, made orthogonal by Löwdin's method, and our own script averages over energy, so counts and shares are approximate.", "A shell's centre is the mean energy of the middle 80% of its filled states, over all its element's atoms, and its marks are the means around their 10% and 90% points. Its count includes its share of the bonds, so a formally empty shell has one too.", "What a shell has below the lowest energy that is counted, as in the 2s bands of N, O and F, is left out, so its count can be short.", "Energies are from the valence-band top, and states are counted down to −12 eV, or −17 for K 3p. A shell may have gaps between its marks, so its centre is a mean and needn't be a level. Weight in a distant band can pull a mark far out, and the centre too.", "The shares of the highest filled and the lowest empty state are means over any states that are degenerate with them. Those within 0.3 eV can differ, since a flatter band nearby can outweigh that state.", "These states are calculated without spin–orbit coupling, which would split Se 4p.", "The remaining notes are on the crystal's structure and ground state.", "The gap in r²SCAN is typically 20 to 30% too narrow, by our tests."], "caution": "Some of these results are doubtful; see the notes after them.", "structure": {"cell": {"a": 6.249, "b": 12.328, "c": 9.193, "beta": 103.82}, "sites": [["K", "4e", 0.3368, 0.1624, 0.6365], ["Mg", "2a", 0, 0, 0], ["H", "4e", 0.0028, 0.1883, 0.8597], ["H", "4e", 0.0739, 0.5991, 0.7629], ["H", "4e", 0.097, 0.1225, 0.2488], ["H", "4e", 0.3185, 0.0821, 0.2144], ["H", "4e", 0.3381, 0.5576, 0.3962], ["H", "4e", 0.3399, 0.6401, 0.5269], ["Se", "4e", 0.2788, 0.6339, 0.087], ["O", "4e", 0.035, 0.6747, 0.107], ["O", "4e", 0.0305, 0.1129, 0.8344], ["O", "4e", 0.1683, 0.1065, 0.1673], ["O", "4e", 0.254, 0.5712, 0.9265], ["O", "4e", 0.2899, 0.5675, 0.4894], ["O", "4e", 0.3927, 0.55, 0.2234], ["O", "4e", 0.4457, 0.7387, 0.0951]], "relaxed_in": "r²SCAN", "starting_structure": "a calculated one from the Materials Project"}, "values": {"filled_shells": {"K 3p": {"electrons_per_atom": 6.0, "centre_eV": -10.65, "lower_mark_eV": -10.7, "upper_mark_eV": -10.6}, "H 1s": {"electrons_per_atom": 0.4, "centre_eV": -6.26, "lower_mark_eV": -7.2, "upper_mark_eV": -3.5}, "Se 4p": {"electrons_per_atom": 1.4, "centre_eV": -4.63, "lower_mark_eV": -5.7, "upper_mark_eV": -3.3}, "O 2p": {"electrons_per_atom": 5.0, "centre_eV": -2.27, "lower_mark_eV": -6.3, "upper_mark_eV": -0.1}}, "shares_within_0.3_eV_of_the_valence_band_top_percent": {"O 2p": 99, "the rest": 1}, "shares_within_0.3_eV_of_the_conduction_band_bottom_percent": {"O 2p": 26, "H 1s": 8, "the rest": 66}, "shares_of_the_highest_filled_state_percent": {"O 2p": 99, "the rest": 1}, "shares_of_the_lowest_empty_state_percent": {"O 2p": 22, "H 1s": 8, "the rest": 70}}, "ground_state": {"method": "r²SCAN", "program": "our DFT code", "energy_above_hull_meV_per_atom": 0, "magnetic_order": "none"}, "notes_on_the_results": {"notes": ["The highest energy at which K 3p holds most of the states is −10.60 eV, and the next band begins 1.45 eV above that.", "The rest of the states lies in shells that aren't named, such as most elements' outer s, or in no orbital, as between the atoms. At the conduction-band bottom it is so large that the named shells are a poor description. Most metals' empty p shells aren't projected on, so their neighbours' counts and shares take in part of that weight."]}, "run_times": {"this_property": ["Our DFT code, r²SCAN single point with density of states (62 atoms, 36 k-points, 315-point k-mesh for the density of states): 84 s on 16 vCPUs (AMD EPYC)."]}}